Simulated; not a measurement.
{"subject": "Segregation of Si to the coincidence interface of Cu(111) with O-terminated α-quartz SiO2(0001)", "series": ["Guests at the coincidence interface of Cu(111) with O-terminated α-quartz SiO2(0001), in which the guest changes", "Si at the interfaces of Cu (fcc), in which the other material or the faces that meet changes"], "method": "Plane-wave PAW r²SCAN in our DFT code, at a cutoff of 540 eV, with no spin–orbit coupling, zero-point energy or entropy. The periodic cell has 138 sites and one guest for every 0.66 nm² of the interface, 8.8 Å from its images. Its size is fixed, and its second interface, whose atoms are held, is 14.3 Å away across the Cu. The learned potential PET-MAD proposed forms at the interface from 66 starts. r²SCAN relaxed 6 of those forms, mostly the likeliest to be lowest. The perfect crystal, in a cell of 108 sites, was searched likewise. The starts had the guest both on sites and in holes, and an atom that it replaces goes to the perfect crystal. A guest beside a vacancy wasn't tried, and a large one may lie lower there. Nor was it tried on the sites of the SiO2 or inside that, where it may lie lower. Relaxations ran to 0.015 eV/Å, looser than the program's default, on 6 k-points with a Gaussian smearing of 0.25 eV. Each energy is a single point on 36 k-points, at a smearing of 0.15 eV, with a search for lower electronic states, extrapolated to no smearing. In those the program solves a few k-points and interpolates to the rest, which isn't its default, and the search's trials take a coarser mesh. The other cells' meshes are about as dense. The other methods are such single points on r²SCAN's lowest structures, scaled to their own volume of Cu: PBEsol (510 eV, lengths × 0.9964) and RPBE (510 eV, lengths × 1.0269). Neighbours are an element's atoms up to 1.25 times as far as its nearest. A segregation energy is a form's energy less that of the guest's lowest form in the perfect crystal, so a negative one means that the interface binds it. Whether the guest would dissolve or precipitate isn't tested.", "known_errors": "In our tests on 6 cases at interfaces, twice the area moved the lowest segregation energy by 0.04 eV on average (8% of the mean size, and at most 0.11 eV), and the change in the work of separation by 0.07 eV on average (8% of the mean size, and at most 0.18 eV). Harder searches on other potentials found a form over 0.05 eV lower, in the bulk or at the interface, in none of 20 random cases, and on the faces in 4 of 20. None of those tests had a compound wire or SiO2. ", "lab_check": "Too few measurements could be compared to pass or fail our segregation energies at interfaces. Against the only one, a loosely measured enthalpy at Al's interface with Al₂O₃, r²SCAN bound the guest too weakly, by 57% of the measured size.", "clean_interface": {"method": "r²SCAN", "surface_cells_of_wire_and_partner": [4, 1], "angle_between_their_shortest_lattice_vectors_deg": 0.0, "wire_strain_percent": 0, "partner_principal_strains_percent": [2.8, 2.8], "wire_thickness_A": 14.3, "partner_thickness_A": 10.9, "wire_atoms_in_a_full_layer": 12, "wire_atoms_added_at_the_interface": 3, "wires_outer_layers": [{"atoms": 3, "spacing_from_the_partners_first_layer_A": 0.12}, {"atoms": 12, "spacing_from_the_partners_first_layer_A": 2.1}], "pairs_across_the_interface": {"Cu-O": {"shortest_A": 1.81, "within_2.38_A": {"pairs_per_nm2": 18.1, "mean_A": 1.93}}, "Cu-Si": {"shortest_A": 2.73, "within_2.92_A": {"pairs_per_nm2": 9.0, "mean_A": 2.76}}}, "work_of_separation_J_m2": 4.25, "parted_face": "The faces keep the interface's own arrangement or number of atoms, so they aren't both perfect.", "work_of_adhesion_against_a_perfect_face_J_m2": 3.77, "work_of_parting_one_layer_within_the_wire_J_m2": 3.17, "bonds_that_the_partners_bare_face_formed_A": {"O-O": [1.61, 1.61, 1.61]}, "found_by": "learned potentials' searches over translations and the number of the wire's atoms, with the lowest forms relaxed in r²SCAN. The orientation and termination were chosen, and the interface was kept sharp."}, "in_the_perfect_crystal": [{"form": "in place of Cu", "r²SCAN": {"site_without_the_guest": {"neighbours": "12 Cu at a mean 2.53 Å", "Voronoi_volume_A3": 11.4}, "guest_to_neighbours_A": {"Cu": [2.52, 2.52, 2.52, 2.52, 2.52, 2.52, 2.52, 2.52, 2.52, 2.52, 2.52, 2.52]}, "guest_Voronoi_volume_A3": 11.3, "largest_move_of_the_host_A": 0.02, "guest_Bader_charge_e": 0.1}}], "at_the_interface": [{"form": "in place of Cu, 0.7 Å from the plane, towards the SiO2 (the roomiest site)", "such_places_per_nm2": 4.52, "r²SCAN": {"site_without_the_guest": {"neighbours": "2 O at a mean 1.81 Å and 4 Cu at a mean 2.66 Å", "Voronoi_volume_A3": 13.3}, "guest_to_neighbours_A": {"O": [1.62, 1.63], "Cu": [2.24, 2.26]}, "guest_Voronoi_volume_A3": 11.4, "largest_move_of_the_host_A": 0.83, "guest_Bader_charge_e": 2.0, "segregation_energy_eV": -1.64}}, {"form": "interstitial, 0.4 Å from the plane, towards the SiO2", "such_places_per_nm2": 4.52, "r²SCAN": {"nearest_site_of_the_clean_cell_A": 1.32, "guest_to_neighbours_A": {"O": [1.67, 1.68]}, "guest_Voronoi_volume_A3": 11.4, "largest_move_of_the_host_A": 0.77, "guest_Bader_charge_e": 1.69, "segregation_energy_eV": -0.54}}, {"form": "interstitial, 0.5 Å from the plane, towards the SiO2", "such_places_per_nm2": 4.52, "r²SCAN": {"nearest_site_of_the_clean_cell_A": 1.42, "guest_to_neighbours_A": {"O": [1.67, 1.67], "Cu": [2.28, 2.37, 2.38, 2.54, 2.66]}, "guest_Voronoi_volume_A3": 11.0, "largest_move_of_the_host_A": 0.81, "guest_Bader_charge_e": 1.69, "segregation_energy_eV": -0.51}}, {"form": "in place of Cu, 1.1 Å from the plane", "such_places_per_nm2": 4.52, "r²SCAN": {"site_without_the_guest": {"neighbours": "1 O at a mean 2.03 Å and 10 Cu at a mean 2.58 Å", "Voronoi_volume_A3": 11.7}, "guest_to_neighbours_A": {"O": [1.78]}, "guest_Voronoi_volume_A3": 11.3, "largest_move_of_the_host_A": 0.14, "guest_Bader_charge_e": 0.76, "segregation_energy_eV": -0.21}}, {"form": "in place of Cu, 1.1 Å from the plane", "such_places_per_nm2": 4.52, "r²SCAN": {"site_without_the_guest": {"neighbours": "1 O at a mean 2.05 Å and 10 Cu at a mean 2.59 Å", "Voronoi_volume_A3": 11.9}, "guest_to_neighbours_A": {"O": [1.78]}, "guest_Voronoi_volume_A3": 11.4, "largest_move_of_the_host_A": 0.14, "guest_Bader_charge_e": 0.78, "segregation_energy_eV": -0.13}}, {"form": "in place of Cu, 3.3 Å from the plane (the tightest site)", "such_places_per_nm2": 4.52, "r²SCAN": {"site_without_the_guest": {"neighbours": "12 Cu at a mean 2.52 Å", "Voronoi_volume_A3": 11.2}, "guest_to_neighbours_A": {"Cu": [2.4, 2.41, 2.46, 2.46, 2.51, 2.51, 2.51, 2.52, 2.52, 2.58, 2.58, 2.61]}, "guest_Voronoi_volume_A3": 11.1, "largest_move_of_the_host_A": 0.06, "guest_Bader_charge_e": 0.18, "segregation_energy_eV": 0.06}}], "lowest_form": {"segregation_energy_eV": {"r²SCAN": -1.64, "PBEsol": -1.54, "RPBE": -1.65}, "agreement": "The methods agree on the sign. In r²SCAN, PBEsol and RPBE the interface binds the guest. They span 0.11 eV, or 7% of the largest.", "second_code": "On the same structures and the relaxations' k-points, VASP's r²SCAN differs from our DFT code's by +0.007 eV, or 0.4% of the value."}, "cohesion": {"method": "The cell is parted between its two materials by 13 Å of vacuum, with a dipole correction, and relaxed. The change in the work of separation is the guest's energy on the faces less that in its lowest form at the interface (Rice and Wang's measure), so a positive one strengthens it and a negative one embrittles it. This is ideal brittle parting, with no plasticity, and it matters only as far as the guest gathers there. r²SCAN relaxed 6 of the potential's forms on the faces. Some places that would also draw an added Cu atom out of the perfect crystal aren't counted for an added guest. The two materials stay joined at the cell's second interface.", "lab_check": "This sort missed its lab check, of the sign of a guest's effect on adhesion. With the guest in the lowest form that counted on either face, r²SCAN (in some cases r²SCAN+rVV10) had the right sign in 12 of 13 cases where it lowers a measured adhesion, and in 6 of 11 where it raises one (3 of 11 before we found values on oxides' faces unsound, and stopped counting them). With the guest kept on the wire's face those were 9 of 13 and 9 of 11. Most of the measurements are loose, and a bare face can be far more reactive than a real one.", "doubts": ["The bare oxygen-rich face is far more reactive than a real one, and the lowest way of pairing its oxygens wasn't searched for.", "Some of these results are doubtful; see the notes after them."], "with_the_guest_on_the_face_of_the_wire": {"form": "in place of Cu, 1.9 Å beneath the outermost plane of the face of Cu, which is only of adatoms, though open to the vacuum", "r²SCAN": {"site_without_the_guest": {"neighbours": "9 Cu at a mean 2.51 Å"}, "guest_to_neighbours_A": {"Cu": [2.46, 2.46, 2.46, 2.51, 2.51, 2.51, 2.51, 2.51, 2.52]}, "largest_move_of_the_host_A": 0.06, "guest_Bader_charge_e": 0.04, "change_in_work_function_eV": -0.02, "segregation_energy_eV": -0.43}, "change_in_work_of_separation_eV_per_guest": {"r²SCAN": 1.21, "PBEsol": 1.15, "RPBE": 1.35}, "at_this_coverage": {"r²SCAN": {"J_m2": 0.29, "percent_of_the_clean_work": 6.9}}, "agreement": "The methods agree on the sign. In r²SCAN, PBEsol and RPBE it raises the work of this parting, which may not be the easiest. They span 0.20 eV, or 15% of the largest."}, "with_the_guest_on_the_face_of_the_other_material": "No value is given. That parting may be the easier one.", "notes_on_the_results": {"doubts": ["The clean Cu parts more easily within itself, so this isn't where the joint would break, and its own atoms may also gain by staying on the other face."]}}, "structure": {"about": "The lowest form at the interface, relaxed in r²SCAN, in Å, from the guest outwards. The interface is normal to z.", "cell": [[7.585, 4.379, 0.0], [-7.585, 4.379, 0.0], [0.928, 1.624, 25.148]], "atoms": "Si 0.00 0.00 0.00; O 1.21 0.65 0.86; O -1.08 -0.67 1.01; Cu -0.66 1.07 -1.85; Cu 0.64 -1.15 -1.84; Cu 1.90 1.04 -1.79; Cu -1.89 -1.12 -1.82; Si -1.00 -2.21 1.55; Si 1.38 2.10 1.58; O 0.49 -2.30 2.15; O -1.16 -3.23 0.32; O 1.02 3.26 0.52; O 0.39 2.03 2.85; O -3.47 0.80 0.43; Cu 0.64 3.22 -1.54; Cu 3.15 -1.12 -1.52; Cu -3.18 1.01 -1.58; O 3.52 -1.02 0.57; Cu -0.66 -3.32 -1.62; O -2.12 2.42 2.07; Cu -0.63 -0.40 -3.89; Si -1.14 2.16 3.34; Cu 1.85 -3.32 -1.78; O -2.14 -2.52 2.64; Cu 0.64 1.81 -3.79; O 2.90 2.32 2.08; Cu 1.93 -0.42 -3.78; Si -3.58 2.07 1.43; Si 1.56 -2.45 3.34; O -1.60 0.80 4.07; Cu -1.93 1.77 -3.78; Cu 0.60 -2.62 -3.78; O 1.60 -1.10 4.24; Cu 4.39 1.07 -1.84; Cu -4.43 -1.17 -1.84; Cu -3.16 -0.38 -3.78; Cu -1.87 -2.60 -3.79; Cu 4.96 0.07 0.30; Cu -5.05 -0.11 0.29; Cu 3.16 1.78 -3.83; O 3.51 0.74 4.07; Cu 3.17 -2.58 -3.69; Si 3.97 2.07 3.29; O -4.58 1.69 2.66; Si 2.46 0.00 5.06; O -3.55 -1.03 4.26; O -1.14 3.44 4.32; Si -2.63 0.04 5.06; Cu 4.42 -0.43 -3.78; Cu 0.66 0.33 -5.85; O 1.45 1.08 5.69; Cu 5.67 -1.17 -1.77; Cu -1.90 0.33 -5.87; Cu -0.62 -1.88 -5.87; Cu -0.64 2.51 -5.81; Cu 1.90 -1.88 -5.81; O -1.76 -0.70 6.19; O -1.03 -3.19 5.69; Cu 1.90 2.52 -5.86; Cu 3.17 0.32 -5.85; Si -0.10 4.40 5.11; O -3.64 1.13 5.69; Cu -5.71 -0.41 -3.78; Cu -3.14 -1.86 -5.84; O 3.32 -0.73 6.21; Cu 0.62 -4.07 -5.83; O 0.69 3.57 6.25; Si -1.24 -2.08 6.85; Si 1.26 2.20 6.86; Cu -4.43 0.33 -5.82; Cu 4.41 -1.88 -5.83; O -6.51 0.65 4.19; O 0.19 -1.85 7.55; Cu 6.97 -0.41 -3.69; Cu -0.62 1.05 -7.89; Cu 0.65 -1.15 -7.89; O 0.19 1.67 7.94; Si -3.78 2.25 6.85; Cu 5.70 0.31 -5.82; Cu 1.91 1.05 -7.91; Cu -1.89 -1.14 -7.91; O -2.33 2.48 7.52; O 2.71 2.47 7.53; Cu 0.63 3.23 -7.90; Cu -3.16 1.05 -7.90; Cu 3.16 -1.15 -7.90; Cu -0.63 -3.34 -7.90; Cu 1.90 -3.33 -7.88; Si -1.25 1.99 8.62; Si 1.28 -2.39 8.62; Cu -4.41 -1.14 -7.89; Cu 4.44 1.05 -7.89; O -4.87 1.74 7.91; O -1.73 0.67 9.42; Si 3.81 1.99 8.62; O 5.24 1.75 7.90; Cu 5.69 -1.15 -7.88; O 1.46 -1.22 9.76; Cu -0.61 -0.42 -9.94; O 3.33 0.67 9.42; Cu 1.90 -0.42 -9.95; Cu 0.64 1.77 -9.97; Cu -1.89 1.77 -9.95; Cu 0.64 -2.61 -9.95; O -1.06 3.15 9.76; Cu -3.16 -0.42 -9.95; O -3.59 -1.22 9.76; Cu -1.89 -2.61 -9.97; Cu 3.17 -2.61 -9.96; Cu 4.44 -0.42 -9.93; Cu 1.65 0.52 10.78; Cu -0.64 -4.80 -9.95; Cu -0.89 0.43 11.15; Cu -4.41 -2.60 -9.96; Cu -3.41 0.52 10.78; Cu 0.25 -1.73 11.23; Cu 0.33 2.61 11.13; Cu -5.67 -0.42 -9.93; Cu -2.20 -1.77 11.13; Cu 2.85 -1.77 11.13; O -6.79 0.67 9.42; Cu -2.28 2.65 11.23; Cu 2.78 2.65 11.23; Cu 4.17 0.43 11.15; Cu 0.63 0.28 -12.04; Cu -1.88 0.29 -11.96; Cu -0.60 -1.86 -12.01; Cu -0.63 2.50 -12.02; Cu 1.90 -1.88 -12.02; Cu 3.18 0.29 -11.96; Cu -3.16 -1.88 -12.02; Cu -5.94 0.43 11.15; Cu 0.65 -4.09 -11.96; Cu 6.70 0.52 10.78; Cu -4.43 0.28 -12.04; Cu -1.90 -4.10 -12.04; Cu 4.46 -1.86 -12.01; Cu -5.66 -1.86 -12.01"}, "run_times": ["relaxations with the learned potential PET-MAD, which propose the guest's sites, 3 runs (108 to 138 atoms): 118 to 618 s each on 16 vCPUs (AMD EPYC, Intel Xeon).", "r²SCAN relaxation in our DFT code, 14 runs (108 to 139 atoms): 102 to 432 s each on 8 vCPUs (AMD EPYC).", "r²SCAN single point, with a search for lower electronic states, in our DFT code, 4 runs (108 to 138 atoms): 44 to 73 s each on one H200.", "r²SCAN single point, with a search for lower electronic states, in our DFT code, 8 runs (108 to 139 atoms): 548 to 897 s each on 16 vCPUs (AMD EPYC).", "PBEsol stresses of the perfect crystal, for its lattice, in our DFT code (1 atoms): 4 s on 16 vCPUs (AMD EPYC).", "PBEsol single point, with a search for lower electronic states, in our DFT code, 4 runs (108 to 138 atoms): 21 to 46 s each on one H200.", "RPBE stresses of the perfect crystal, for its lattice, in our DFT code (1 atoms): 5 s on 16 vCPUs (AMD EPYC).", "RPBE single point, with a search for lower electronic states, in our DFT code, 7 runs (108 to 138 atoms): 28 to 48 s each on one H200.", "PBEsol single point, with a search for lower electronic states, in our DFT code (138 atoms): 324 s on 16 vCPUs (AMD EPYC).", "PBEsol single point, with a search for lower electronic states, in our DFT code, 2 runs (138 atoms): 28 to 45 s each on one H100.", "r²SCAN relaxation in our DFT code (138 atoms): 218 s on 16 vCPUs (AMD EPYC).", "r²SCAN relaxation in our DFT code, 3 runs (138 to 139 atoms): 19 to 50 s each on one H100.", "r²SCAN relaxation in our DFT code, 5 runs (138 atoms): 15 to 57 s each on one H200."]}